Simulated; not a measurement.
{"material": "amorphous SiO₂/largely crystalline HfO₂ with an oxide layer of 75% La and 25% Li", "family": "dipole layers between amorphous silica and largely crystalline hafnia", "design": {"dopant": "La", "codopant": "Li", "share": 25}, "added_cations_1e14_per_cm2": {"La": 5.44, "Li": 1.81}, "method": "Learned potentials made this structure. NEP89 quenched the two films, and PET-MAD relaxed them, and then, with every mass set to 25 u, melted the middle of the stack at 5000 K, held it at 3200 K for 4.5 ps, cooled it to 1400 K in 9 ps and then to 100 K, and relaxed it. r²SCAN at 500 eV (PAW, Γ point, dipole correction) then relaxed it for up to 12 steps, towards 0.12 eV/Å. Atoms tagged 0 stayed where the potentials put them, and those tagged 2 moved as one body. The undoped stacks' and crystalline oxides' values were calculated beforehand in the DFT code, with the same PAW files. A threshold shift is the vacuum step of a blank, which is the same stack with a layer of HfO₂, less this stack's.", "check_against_measurements": "This method missed its check: for six elements, differences between mean shifts were 0.32 V off, where 0.25 was allowed and predicting no change gives 0.44. That supports a large change's direction, and not its size. The other quantities are unchecked. No measured shift was compared for Li.", "limits": "There is no silicon channel, gate metal or fixed charge, and the layer was put at the interface by hand. The potentials have no explicit long-range electrostatics. PET-MAD's energies favour large dipoles more than r²SCAN's do, so it probably exaggerates differences between layers. The slab's free faces can set its gap. The melt's height is fixed by an assumed volume for each oxide, which the added thickness mostly repeats.", "note": "This is one small glass. Its step scatters from glass to glass by 0.6 to 1.2 V, depending on the layer, so only the mean of many is a prediction. A state's shares are as the DFT code divides it among the atoms, and another division would give other shares.", "zero_of_the_shifts": "The blank only adds HfO₂ to HfO₂, which should shift nothing, yet its vacuum step lies 0.26 ± 0.05 V from that of the stack with no layer, for an unknown cause. So the zero of these shifts is unsure by about that much, and those from the blank were mostly more negative than the measured ones.", "threshold_shift_of_all_cells_V": {"mean": -0.738, "standard_error": 0.068, "cells": 127, "mean_from_the_stack_with_no_layer": -0.471}, "r2SCAN": {"vacuum_step_hafnia_less_silica_eV": -1.141, "slab_gap_eV": 4.29, "highest_filled_state_shares": {"O": 0.91, "Si": 0.01, "Hf": 0.02, "La": 0.05, "Li": 0.0}, "lowest_empty_state_shares": {"O": 0.39, "Si": 0.0, "Hf": 0.61, "La": 0.0, "Li": 0.0}, "threshold_shift_V": 0.143, "largest_force_left_eV_per_angstrom": 0.46, "dopants": {"La": {"effective_coordination_number": 5.59, "oxygen_bond_angstrom": 2.434, "share_of_its_oxygens_on_Si": 0.4, "share_of_its_oxygens_on_Hf": 0.6}, "Li": {"effective_coordination_number": 3.37, "oxygen_bond_angstrom": 1.896, "share_of_its_oxygens_on_Si": 0.14, "share_of_its_oxygens_on_Hf": 0.71}}, "Si_O_Si_bridges": 44, "oxygens_on_one_Si": 8, "O_O_bonds": 0}, "structure_from_the_learned_potentials": {"cell_angstrom": [10.5, 10.5, 29.0], "elements": "O O Si Si Si Si O Si O O O Si O O O O O O O O Si Si Si Si O O O O O O O Si O O O O O O Si O Si O O O Si Si Si Si O O Si Si Si O O O Si O O O O O O Si Si Si O O O O O O Hf O O O Hf O Hf O O Hf Hf O Hf O O O O Hf O Hf Hf O O O O O O O O O O O O O O O O Hf O O Hf Hf O Hf O O O O Hf Hf Hf O Hf Hf Hf Hf O O O O O O Hf O O O O Hf Hf O O Hf La O La O O Li O La O O La O Li O O La La O", "tags": "010000111110011101010010010000100010011011011011111011111011000100110000112111222221222122211122112221212111111212222112121212211211222112112121111111111111111111", "positions_angstrom": [[1.488, 1.186, 7.064], [3.708, 1.473, 10.036], [5.208, 3.607, 6.408], [2.001, 6.512, 8.629], [0.108, 1.765, 7.759], [2.524, 10.424, 6.838], [0.347, 1.922, 11.969], [8.772, 8.644, 14.735], [3.35, 3.215, 11.945], [5.648, 1.988, 11.786], [7.684, 1.276, 13.308], [10.142, 4.735, 8.059], [2.964, 9.984, 8.357], [9.308, 0.425, 10.032], [4.492, 9.538, 10.408], [7.175, 9.039, 14.743], [0.076, 7.246, 5.265], [0.568, 7.412, 12.039], [6.92, 10.474, 6.277], [4.621, 9.12, 15.482], [5.449, 0.636, 6.611], [6.545, 5.991, 6.55], [4.009, 4.734, 11.75], [3.738, 6.014, 6.273], [5.057, 3.62, 8.025], [6.768, 4.285, 10.164], [7.717, 6.801, 5.794], [5.443, 2.107, 5.931], [2.614, 6.814, 5.441], [1.752, 9.341, 5.907], [2.264, 7.221, 10.028], [5.653, 4.68, 9.088], [9.348, 0.839, 7.25], [1.266, 7.563, 7.633], [5.372, 8.935, 12.888], [9.539, 5.99, 7.238], [3.376, 6.123, 7.858], [2.947, 8.381, 12.315], [8.289, 3.975, 10.598], [9.103, 8.836, 6.38], [4.141, 9.457, 11.995], [0.635, 1.727, 9.326], [10.342, 3.314, 7.278], [9.675, 9.218, 13.406], [7.169, 1.394, 11.818], [9.23, 7.217, 6.194], [4.069, 1.811, 11.586], [5.658, 8.489, 14.449], [4.427, 5.015, 10.176], [9.195, 4.331, 9.307], [0.161, 0.97, 10.706], [4.172, 0.146, 9.236], [2.124, 7.156, 11.623], [8.148, 2.41, 10.991], [8.82, 4.744, 11.911], [5.482, 6.881, 14.703], [10.167, 8.772, 11.896], [7.96, 9.428, 8.474], [3.604, 0.462, 12.449], [8.882, 8.546, 10.909], [6.523, 4.466, 5.982], [3.907, 4.44, 5.845], [3.986, 0.092, 6.091], [8.207, 9.789, 10.05], [1.427, 7.761, 6.016], [8.323, 10.082, 7.048], [7.037, 10.482, 10.936], [5.148, 4.914, 12.844], [5.176, 6.732, 6.083], [1.083, 5.178, 8.669], [6.45, 5.825, 8.201], [5.37, 0.556, 8.23], [7.506, 1.85, 19.535], [10.266, 1.811, 15.021], [7.502, 4.336, 21.913], [5.723, 1.032, 16.054], [3.967, 1.869, 19.623], [0.435, 5.823, 18.087], [7.503, 8.116, 23.292], [0.508, 6.87, 21.71], [4.003, 4.341, 21.922], [5.753, 5.452, 22.196], [4.001, 8.119, 23.298], [9.243, 5.957, 20.04], [5.753, 0.208, 22.205], [0.503, 4.34, 21.922], [9.252, 1.57, 23.685], [0.403, 3.332, 17.938], [2.252, 1.575, 23.692], [4.002, 2.871, 23.316], [5.753, 1.572, 23.682], [0.673, 7.026, 19.667], [7.321, 7.035, 19.614], [2.284, 5.698, 19.956], [2.253, 9.268, 23.729], [2.253, 4.02, 23.735], [9.252, 3.104, 19.899], [9.282, 0.465, 19.978], [9.249, 4.016, 23.734], [0.505, 9.594, 21.912], [3.995, 1.622, 21.729], [5.716, 8.224, 19.656], [2.251, 6.825, 23.676], [2.203, 3.007, 19.762], [7.501, 1.618, 21.727], [7.7, 3.272, 17.863], [1.832, 9.149, 16.337], [5.727, 5.68, 20.046], [7.463, 5.734, 18.063], [5.796, 4.44, 18.069], [8.534, 3.994, 14.648], [3.991, 6.87, 21.712], [9.34, 9.916, 18.014], [0.505, 8.118, 23.297], [5.755, 9.264, 23.724], [2.253, 0.214, 22.21], [7.503, 9.59, 21.906], [2.327, 8.237, 19.891], [4.147, 5.846, 17.982], [4.001, 9.595, 21.912], [2.153, 9.679, 18.341], [0.502, 2.871, 23.317], [2.164, 4.537, 18.127], [9.254, 6.82, 23.664], [0.512, 1.908, 19.597], [9.253, 5.451, 22.196], [2.252, 5.458, 22.201], [4.055, 7.121, 19.592], [5.766, 0.574, 19.975], [5.756, 4.017, 23.735], [5.78, 3.029, 19.546], [2.392, 4.977, 16.2], [5.751, 6.823, 23.663], [0.504, 1.622, 21.73], [7.503, 2.869, 23.313], [0.592, 0.681, 17.927], [8.016, 8.5, 18.435], [9.251, 9.261, 23.722], [9.392, 9.559, 15.945], [9.237, 4.529, 18.465], [9.254, 0.208, 22.205], [2.519, 1.776, 15.36], [7.501, 6.864, 21.708], [4.173, 2.143, 16.319], [3.209, 7.231, 16.053], [0.283, 8.667, 18.632], [5.779, 9.742, 17.676], [7.762, 0.703, 17.854], [2.694, 5.719, 12.124], [0.831, 2.166, 16.546], [8.865, 7.064, 14.648], [7.388, 5.597, 13.636], [3.78, 8.429, 17.952], [5.462, 3.825, 16.083], [1.188, 0.067, 14.618], [2.226, 0.475, 20.056], [4.698, 4.908, 14.707], [0.664, 9.969, 11.352], [3.872, 3.253, 18.001], [10.436, 3.53, 13.507], [7.813, 1.954, 15.523], [3.734, 0.704, 17.924]]}, "structure_after_r2SCAN": {"cell_angstrom": [10.5, 10.5, 29.0], "elements": "O O Si Si Si Si O Si O O O Si O O O O O O O O Si Si Si Si O O O O O O O Si O O O O O O Si O Si O O O Si Si Si Si O O Si Si Si O O O Si O O O O O O Si Si Si O O O O O O Hf O O O Hf O Hf O O Hf Hf O Hf O O O O Hf O Hf Hf O O O O O O O O O O O O O O O O Hf O O Hf Hf O Hf O O O O Hf Hf Hf O Hf Hf Hf Hf O O O O O O Hf O O O O Hf Hf O O Hf La O La O O Li O La O O La O Li O O La La O", "tags": "010000111110011101010010010000100010011011011011111011111011000100110000112111222221222122211122112221212111111212222112121212211211222112112121111111111111111111", "positions_angstrom": [[1.488, 1.186, 7.064], [3.669, 1.462, 10.019], [5.208, 3.607, 6.408], [2.001, 6.512, 8.629], [0.108, 1.765, 7.759], [2.524, 10.424, 6.838], [0.63, 1.787, 11.956], [8.855, 8.72, 14.387], [3.413, 3.177, 11.958], [5.686, 1.944, 11.672], [7.883, 1.395, 12.987], [10.142, 4.735, 8.059], [2.964, 9.984, 8.357], [9.384, 0.337, 10.164], [4.486, 9.478, 10.307], [7.291, 9.223, 14.462], [0.076, 7.246, 5.265], [0.646, 7.34, 11.972], [6.92, 10.474, 6.277], [4.661, 9.259, 14.874], [5.449, 0.636, 6.611], [6.545, 5.991, 6.55], [4.052, 4.703, 11.703], [3.738, 6.014, 6.273], [5.057, 3.62, 8.025], [6.77, 4.437, 10.223], [7.717, 6.801, 5.794], [5.443, 2.107, 5.931], [2.614, 6.814, 5.441], [1.752, 9.341, 5.907], [2.346, 7.237, 10.001], [5.653, 4.68, 9.088], [9.348, 0.839, 7.25], [1.266, 7.563, 7.633], [5.597, 8.803, 12.5], [9.539, 5.99, 7.238], [3.376, 6.123, 7.858], [3.056, 8.3, 12.326], [8.278, 3.969, 10.596], [9.103, 8.836, 6.38], [4.238, 9.38, 11.89], [0.615, 1.731, 9.311], [10.342, 3.314, 7.278], [9.695, 9.266, 13.044], [7.223, 1.391, 11.561], [9.23, 7.217, 6.194], [4.105, 1.772, 11.547], [5.845, 8.562, 14.089], [4.379, 4.968, 10.122], [9.224, 4.428, 9.358], [0.294, 0.9, 10.678], [4.172, 0.146, 9.236], [2.206, 7.111, 11.582], [8.056, 2.366, 10.567], [8.801, 4.451, 12.057], [5.738, 7.007, 14.524], [10.271, 8.684, 11.645], [7.96, 9.428, 8.474], [3.69, 0.378, 12.377], [9.001, 8.392, 10.675], [6.523, 4.466, 5.982], [3.907, 4.44, 5.845], [3.986, 0.092, 6.091], [8.266, 9.719, 10.023], [1.427, 7.761, 6.016], [8.323, 10.082, 7.048], [7.059, 10.406, 10.843], [5.181, 4.972, 12.764], [5.176, 6.732, 6.083], [1.083, 5.178, 8.669], [6.45, 5.825, 8.201], [5.37, 0.556, 8.23], [7.673, 1.93, 18.901], [10.468, 1.851, 14.613], [7.689, 4.342, 21.195], [5.955, 1.053, 15.462], [4.137, 1.866, 18.93], [0.75, 5.888, 17.253], [7.69, 8.123, 22.574], [0.694, 6.876, 20.992], [4.19, 4.348, 21.204], [5.94, 5.458, 21.478], [4.188, 8.126, 22.579], [9.435, 5.945, 19.195], [5.94, 0.214, 21.486], [0.69, 4.347, 21.204], [9.439, 1.577, 22.966], [0.676, 3.353, 17.186], [2.438, 1.582, 22.974], [4.189, 2.878, 22.598], [5.94, 1.579, 22.964], [0.84, 6.971, 18.933], [7.534, 6.983, 18.859], [2.458, 5.678, 19.261], [2.44, 9.274, 23.01], [2.439, 4.026, 23.017], [9.458, 3.138, 19.02], [9.469, 0.508, 19.351], [9.436, 4.022, 23.016], [0.692, 9.601, 21.194], [4.182, 1.629, 21.011], [5.906, 8.169, 18.97], [2.438, 6.832, 22.957], [2.411, 3.043, 19.034], [7.688, 1.624, 21.009], [7.713, 3.289, 17.294], [1.958, 9.166, 15.71], [5.919, 5.65, 19.308], [7.564, 5.78, 17.216], [5.936, 4.438, 17.488], [9.219, 4.259, 15.195], [4.178, 6.877, 20.993], [9.526, 9.941, 17.514], [0.691, 8.124, 22.578], [5.942, 9.27, 23.006], [2.44, 0.22, 21.491], [7.69, 9.597, 21.187], [2.493, 8.217, 19.22], [4.237, 5.832, 17.277], [4.188, 9.601, 21.194], [2.323, 9.678, 17.705], [0.689, 2.877, 22.598], [2.39, 4.548, 17.386], [9.441, 6.827, 22.946], [0.688, 1.997, 18.909], [9.44, 5.458, 21.478], [2.439, 5.464, 21.482], [4.211, 7.122, 18.886], [5.923, 0.561, 19.274], [5.943, 4.024, 23.016], [5.9, 3.04, 18.991], [2.631, 4.879, 15.375], [5.938, 6.83, 22.944], [0.691, 1.629, 21.011], [7.689, 2.875, 22.594], [0.775, 0.696, 17.324], [8.185, 8.52, 17.797], [9.438, 9.267, 23.004], [9.575, 9.683, 15.478], [9.42, 4.532, 17.386], [9.441, 0.214, 21.487], [2.676, 1.846, 14.723], [7.688, 6.871, 20.99], [4.381, 2.109, 15.637], [3.295, 7.325, 15.367], [0.457, 8.672, 18.023], [5.958, 9.754, 17.12], [7.94, 0.728, 17.284], [2.696, 5.652, 12.079], [1.148, 2.022, 16.029], [8.865, 7.14, 14.349], [7.414, 5.373, 13.977], [3.945, 8.441, 17.297], [5.755, 3.854, 15.414], [1.315, 0.112, 13.963], [2.443, 0.491, 19.376], [4.429, 4.798, 14.48], [0.861, 9.842, 11.159], [4.111, 3.25, 17.291], [10.907, 3.683, 13.513], [8.091, 1.907, 15.169], [3.884, 0.719, 17.216]]}, "run_times": ["melt and quench of 2 cells with the learned potential PET-MAD, 64 runs (162 atoms): 2,010 to 5,324 s each on 4 vCPUs (AMD EPYC, Intel Xeon).", "r²SCAN relaxation, 127 runs (162 atoms): 122 to 1,111 s each on 16 vCPUs (AMD EPYC, Intel Xeon).", "HSE06 single point, 4 runs (162 atoms): 418 to 564 s each on 16 vCPUs (AMD EPYC)."]}